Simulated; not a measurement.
{"material": "amorphous Dy₂Hf₂O₇ on GaN", "family": "amorphous insulators on GaN and silicon carbide", "design": {"channel": "GaN", "host": "Hf", "guest": "Dy", "share": 0.5, "nitrogen": 0}, "what": "one cell of amorphous Dy₂Hf₂O₇", "formula": "Dy18Hf18O63", "method": "Quenched from the melt with the learned potential PET-MAD, which also gave the vibrations, and relaxed with its cell in r²SCAN (our DFT code). The gap with vibrations is from one snapshot, so its difference from the gap at rest is noisy. A gap is at Γ. It passes over one filled level for every 20 anions, and up to as many empty ones that are spread over fewer than ten atoms. The optical permittivity is from r²SCAN in VASP.", "check_against_measurements": {"summary": "Barriers for holes were compared with 18 photoemission values from three groups, mostly of simple oxides on GaN. A change of insulator within one group's values was 0.63 eV off, against 1.03 eV for predicting no change, but among the metal oxides alone it was hardly better than predicting no change. Barriers for electrons failed the same check (1.6 eV off, no better than no change), and oxynitrides, the interface's own dipole and the other properties are unchecked.", "properties": {"barrier for holes": {"bar": "missed, with an error in a change of 0.63 eV, where 0.5 was allowed and predicting no change gives 1.03", "least_change_taken_as_resolved": "0.65 eV"}}, "failed": {"barrier for electrons": "an error in a change of 1.63 eV, against a bar of 0.50 and 1.60 for predicting no change"}}, "known_limit": "Against 12 measured cases on GaN and SiC, ten of this method's conduction edges were within about 0.8 eV, as often high as low. MgO's was about 3 eV too low, and that of an oxide of Al and Ti 1.5 eV too high. So a change in the barrier for electrons between insulators was no better than predicting none. Where our DFT code holds a lanthanide's 4f shell in the core, it uses pslibrary's PAW files with an added f projector. That projector was set by agreement with VASP, so a repeat in VASP isn't wholly independent.", "caveats": ["The learned potential treated Dy as Y. DFT has Dy with its 4f shell in the core, so the edges leave out any 4f levels.", "By our own rule, a cell is partly crystallised if its cations' strongest Bragg peak is over half a perfect crystal's. Glassy ones have 0.15 to 0.4 of it, and some lie between.", "The hybrid's gaps of these glasses can miss those of real films by about 2 eV either way. Silica's is 9.9 eV against a measured 8.9 (Afanas'ev and Stesmans, 2000), and MgO's barriers on GaN are 2.3 eV for holes and 0.1 for electrons, against a measured 1.2 and 2.8 (Supardan and colleagues, 2019)."], "quench_ps": 13.8, "partly_crystallised": false, "density_g_cm3": 8.74, "optical_permittivity_zz": 4.03, "gap_ev": {"r2scan": 4.509, "hse06": 5.526, "dielectric_dependent_pbe0": 6.251, "dielectric_dependent_pbe0_with_vibrations": 6.152}, "cations": {"Dy": {"anions_around": 6.778, "median_bond_angstrom": 2.295}, "Hf": {"anions_around": 6.167, "median_bond_angstrom": 2.088}}, "largest_force_left_ev_angstrom": 0.02, "structure_from_learned_potential": {"lattice_angstrom": [[11.122, 0.0, 0.0], [0.0, 11.122, 0.0], [0.0, 0.0, 11.122]], "sites_fractional": [["Dy", 0.052, 0.7333, 0.3306], ["Dy", 0.6294, 0.2692, 0.8574], ["Dy", 0.8238, 0.6431, 0.5814], ["Hf", 0.3086, 0.4845, 0.3719], ["Hf", 0.3136, 0.9491, 0.5007], ["O", 0.8638, 0.5969, 0.9544], ["O", 0.4586, 0.175, 0.8581], ["Dy", 0.2877, 0.7798, 0.7617], ["O", 0.6216, 0.68, 0.2199], ["O", 0.9501, 0.8911, 0.7524], ["O", 0.6174, 0.1967, 0.2968], ["O", 0.7324, 0.9063, 0.5941], ["O", 0.1866, 0.4089, 0.2648], ["Dy", 0.8393, 0.2028, 0.1188], ["O", 0.4771, 0.718, 0.7934], ["O", 0.5813, 0.3743, 0.5174], ["O", 0.7763, 0.7247, 0.7685], ["O", 0.1466, 0.8312, 0.1776], ["Hf", 0.143, 0.5452, 0.6171], ["O", 0.9431, 0.3172, 0.008], ["Hf", 0.5317, 0.2935, 0.1627], ["O", 0.1989, 0.0485, 0.1462], ["Dy", 0.7906, 0.7247, 0.1004], ["O", 0.6054, 0.8947, 0.3254], ["Hf", 0.7637, 0.0875, 0.5929], ["O", 0.8073, 0.0388, 0.4085], ["Hf", 0.5153, 0.7194, 0.3619], ["Hf", 0.5093, 0.8192, 0.9495], ["O", 0.4473, 0.8684, 0.6027], ["O", 0.924, 0.8395, 0.0034], ["O", 0.6107, 0.9015, 0.8052], ["O", 0.6555, 0.2045, 0.0484], ["O", 0.2921, 0.5375, 0.7162], ["O", 0.2125, 0.2408, 0.8087], ["O", 0.3388, 0.3836, 0.5246], ["Hf", 0.0431, 0.8934, 0.5994], ["Hf", 0.5212, 0.5676, 0.1163], ["O", 0.8385, 0.2448, 0.5257], ["O", 0.9785, 0.2316, 0.7459], ["O", 0.1227, 0.0381, 0.9315], ["Hf", 0.0364, 0.9689, 0.0754], ["O", 0.9901, 0.0628, 0.5593], ["O", 0.1844, 0.5061, 0.9756], ["O", 0.0789, 0.377, 0.5901], ["Dy", 0.7986, 0.95, 0.8696], ["Dy", 0.3195, 0.3976, 0.8807], ["Hf", 0.7244, 0.5689, 0.8448], ["O", 0.8926, 0.2904, 0.2874], ["Dy", 0.2165, 0.6718, 0.0675], ["O", 0.4237, 0.9089, 0.11], ["O", 0.4219, 0.1516, 0.1276], ["Dy", 0.4862, 0.0433, 0.7217], ["O", 0.8646, 0.7952, 0.2688], ["O", 0.0491, 0.6137, 0.1765], ["O", 0.3684, 0.8223, 0.3661], ["O", 0.3475, 0.1147, 0.582], ["O", 0.3973, 0.5959, 0.2517], ["Hf", 0.9597, 0.1485, 0.3839], ["Hf", 0.7657, 0.8666, 0.4036], ["Hf", 0.5985, 0.7773, 0.6684], ["O", 0.9093, 0.0813, 0.9801], ["O", 0.6619, 0.7238, 0.4796], ["O", 0.6653, 0.8918, 0.038], ["O", 0.1707, 0.5905, 0.4453], ["O", 0.3519, 0.0581, 0.349], ["Dy", 0.4664, 0.2213, 0.4565], ["Hf", 0.4801, 0.4812, 0.6195], ["Dy", 0.0651, 0.4323, 0.1115], ["O", 0.21, 0.9428, 0.6557], ["O", 0.1312, 0.1863, 0.4051], ["O", 0.5025, 0.4092, 0.7841], ["O", 0.382, 0.9289, 0.8707], ["O", 0.77, 0.4018, 0.7835], ["O", 0.442, 0.6022, 0.4834], ["O", 0.6308, 0.6392, 0.9822], ["O", 0.1164, 0.7219, 0.6654], ["O", 0.4086, 0.6832, 0.0255], ["O", 0.5943, 0.1195, 0.5679], ["Dy", 0.2446, 0.2197, 0.2385], ["Dy", 0.9895, 0.7146, 0.8432], ["Dy", 0.7313, 0.3672, 0.3842], ["Hf", 0.0518, 0.2062, 0.9081], ["O", 0.6368, 0.4379, 0.2089], ["O", 0.9621, 0.0664, 0.215], ["O", 0.6331, 0.5898, 0.6681], ["O", 0.4628, 0.411, 0.0351], ["O", 0.8411, 0.4753, 0.5034], ["O", 0.1657, 0.7636, 0.9107], ["Dy", 0.156, 0.1964, 0.6173], ["Dy", 0.5776, 0.0175, 0.1776], ["O", 0.4064, 0.3332, 0.2964], ["Dy", 0.3116, 0.0942, 0.9681], ["O", 0.1523, 0.8918, 0.4293], ["Hf", 0.9041, 0.3703, 0.6522], ["Hf", 0.2949, 0.9251, 0.2316], ["O", 0.1833, 0.2639, 0.0418], ["O", 0.9648, 0.5488, 0.701], ["O", 0.9301, 0.7829, 0.4931], ["O", 0.727, 0.1163, 0.7708]]}, "structure_after_r2scan": {"lattice_angstrom": [[10.753, 0.225, 0.025], [0.225, 11.403, -0.138], [0.025, -0.138, 11.078]], "sites_fractional": [["Dy", 0.0538, 0.7396, 0.327], ["Dy", 0.6279, 0.275, 0.8667], ["Dy", 0.8343, 0.6379, 0.5718], ["Hf", 0.3045, 0.4928, 0.3595], ["Hf", 0.3226, 0.9512, 0.4994], ["O", 0.9036, 0.588, 0.9467], ["O", 0.4509, 0.1845, 0.8611], ["Dy", 0.2952, 0.7839, 0.7524], ["O", 0.6409, 0.6648, 0.2245], ["O", 0.9552, 0.8946, 0.7542], ["O", 0.6116, 0.1971, 0.2979], ["O", 0.7331, 0.9157, 0.6006], ["O", 0.1766, 0.4256, 0.2481], ["Dy", 0.8276, 0.2049, 0.1264], ["O", 0.4852, 0.7223, 0.7961], ["O", 0.5684, 0.3748, 0.5129], ["O", 0.7875, 0.7254, 0.7656], ["O", 0.1471, 0.8262, 0.1687], ["Hf", 0.1583, 0.5324, 0.6094], ["O", 0.9188, 0.3171, 0.0059], ["Hf", 0.5212, 0.294, 0.1636], ["O", 0.1844, 0.0523, 0.1563], ["Dy", 0.8246, 0.7072, 0.109], ["O", 0.6006, 0.8884, 0.3254], ["Hf", 0.7745, 0.0901, 0.6039], ["O", 0.7982, 0.0411, 0.4134], ["Hf", 0.5218, 0.717, 0.3602], ["Hf", 0.5055, 0.8332, 0.9533], ["O", 0.4543, 0.8711, 0.6038], ["O", 0.9258, 0.8366, 0.9999], ["O", 0.6117, 0.9014, 0.8095], ["O", 0.6427, 0.1967, 0.0517], ["O", 0.3008, 0.5461, 0.7225], ["O", 0.2025, 0.2305, 0.816], ["O", 0.3162, 0.4195, 0.526], ["Hf", 0.0424, 0.8882, 0.5981], ["Hf", 0.5412, 0.5621, 0.1118], ["O", 0.839, 0.2437, 0.5266], ["O", 0.9642, 0.2204, 0.7431], ["O", 0.1172, 0.035, 0.9345], ["Hf", 0.0303, 0.9678, 0.0772], ["O", 0.9832, 0.0557, 0.5615], ["O", 0.1919, 0.5045, 0.9752], ["O", 0.0903, 0.3676, 0.6092], ["Dy", 0.7947, 0.9471, 0.878], ["Dy", 0.3227, 0.3841, 0.8723], ["Hf", 0.7574, 0.5653, 0.8394], ["O", 0.8944, 0.2832, 0.2932], ["Dy", 0.2344, 0.6663, 0.0643], ["O", 0.4114, 0.9221, 0.106], ["O", 0.4048, 0.1625, 0.1315], ["Dy", 0.4989, 0.0502, 0.7248], ["O", 0.8697, 0.815, 0.2677], ["O", 0.0095, 0.6231, 0.1727], ["O", 0.3676, 0.8196, 0.3612], ["O", 0.3471, 0.1137, 0.5847], ["O", 0.3988, 0.5951, 0.2414], ["Hf", 0.9546, 0.1413, 0.3848], ["Hf", 0.764, 0.8732, 0.4092], ["Hf", 0.6092, 0.7777, 0.6737], ["O", 0.8988, 0.0809, 0.9855], ["O", 0.6681, 0.7293, 0.4835], ["O", 0.6575, 0.898, 0.0424], ["O", 0.159, 0.594, 0.4385], ["O", 0.3684, 0.0528, 0.3473], ["Dy", 0.4625, 0.2189, 0.4581], ["Hf", 0.4809, 0.4925, 0.6215], ["Dy", 0.0481, 0.4452, 0.0903], ["O", 0.2098, 0.943, 0.6502], ["O", 0.1296, 0.1836, 0.4111], ["O", 0.4992, 0.398, 0.7712], ["O", 0.3797, 0.9379, 0.865], ["O", 0.7726, 0.3966, 0.783], ["O", 0.4473, 0.6079, 0.4793], ["O", 0.6625, 0.6115, 0.9849], ["O", 0.1205, 0.7182, 0.6585], ["O", 0.4302, 0.6897, 0.0302], ["O", 0.5986, 0.1295, 0.5696], ["Dy", 0.2264, 0.231, 0.2365], ["Dy", 0.0032, 0.718, 0.8358], ["Dy", 0.7271, 0.3629, 0.3873], ["Hf", 0.0357, 0.1997, 0.9103], ["O", 0.6412, 0.4251, 0.2087], ["O", 0.9476, 0.0617, 0.2169], ["O", 0.6439, 0.5877, 0.6671], ["O", 0.4722, 0.4091, 0.0274], ["O", 0.8436, 0.4681, 0.5012], ["O", 0.1839, 0.7578, 0.9093], ["Dy", 0.1466, 0.1785, 0.6247], ["Dy", 0.5666, 0.0206, 0.1898], ["O", 0.3936, 0.3337, 0.3029], ["Dy", 0.306, 0.0956, 0.9704], ["O", 0.1541, 0.9031, 0.4184], ["Hf", 0.9065, 0.3689, 0.6491], ["Hf", 0.2836, 0.9286, 0.2365], ["O", 0.1592, 0.2622, 0.0459], ["O", 0.9643, 0.5454, 0.7], ["O", 0.9314, 0.7828, 0.4898], ["O", 0.7117, 0.1122, 0.7792]]}, "run_times": ["r²SCAN and HSE06 on the channel's crystal in our DFT code (4 atoms): 11 s on 16 vCPUs (Intel Xeon).", "melt, quench and vibrations of the glass with PET-MAD, 6 runs (99 atoms): 1,688 to 2,262 s each on 4 vCPUs (AMD EPYC).", "r²SCAN relaxation of the glass in our DFT code, 6 runs (99 atoms): 169 to 679 s each on 16 vCPUs (Intel Xeon).", "levels of the glass in our DFT code, once with HSE06 and twice with dielectric-dependent PBE0, 6 runs (99 atoms): 521 to 1,152 s each on 16 vCPUs (Intel Xeon).", "melt and quench of the insulator on the channel with PET-MAD, 10 runs (276 atoms): 483 to 1,301 s each on 16 vCPUs (AMD EPYC, Intel Xeon).", "r²SCAN relaxation of the stack in our DFT code, 10 runs (366 atoms): 375 to 997 s each on 16 vCPUs (Intel Xeon)."]}